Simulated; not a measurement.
{"material": "amorphous Si₄₀Ge₂₈Se₁₉Te₁₃", "family": "selector and phase-change alloys", "design": {"base": "Si", "second": "Se", "second_percent": 19, "third": "Te", "third_percent": 13, "fourth": "Ge", "fourth_percent": 28}, "nominal_atomic_percent": {"Ge": 28.0, "Se": 19.0, "Si": 40.0, "Te": 13.0}, "method": "A learned potential (a NEP) cooled 6 melts of about 100 atoms (starting temperature 1200 K) at 0.7 K/ps, under 0.3 GPa, and another, PET-MAD, annealed them. r²SCAN+rVV10 then relaxed each glass's atoms and volume at 0 K. The melts were cooled under a load, which was chosen to bring six trial glasses near their measured densities. So fast a quench leaves more disorder than a real glass has, and the composition may really crystallise or unmix. The cells were relaxed in r²SCAN+rVV10 at one k-point, without spin, first by VASP and then more tightly by our DFT code, which moved a cell's atoms by up to 0.23 Å. The density, the neighbours, the spectrum and HSE06's levels are our DFT code's, of the cells as it left them. The moduli, the formation energy and any dielectric constant are VASP's, of the cells as VASP had left them. A cell counts as relaxed if no force is over 0.15 eV/Å. A learned potential proposes how the ions follow a strain or a field, and directions in which it slides are pinned. That can leave one cell's modulus a fifth too high. The moduli are Voigt's averages, an upper bound. Neighbours are counted within 0.4 Å of the sum of their covalent radii but not across four-membered rings, and their means are over the atoms. The mean bond length averages each kind of bond's median. The formation energy is from the elements' crystals and molecules, whose runs had their own cutoff and k-meshes, with no correction. The electrons' responses are plain r²SCAN's. The spectrum is our DFT code's, of independent electrons on a 2×2×2 mesh, with the empty bands raised by HSE06's shift. Tauc's line is fitted where α is 100,000 to 400,000 per cm. The index is at 1550 nm, from that spectrum alone. The index leaves out the defects' absorption, below the Tauc gap or under 0.25 eV in r²SCAN. From that cut up to the foot of the range of Tauc's fit, or to 0.2 eV above the cut if that is higher, ε₂ is capped by a curve of Tauc's form, (1 − cut/E)², which is scaled to meet the spectrum there, so that ε₂ falls to zero with no step. That shape is a choice. The index's standard error holds the cut and the cap still. A nearly gapless cell's index can be a fifth from the others'. In plain r²SCAN the mean gap of the cells is 0.50 eV at Γ, but 0.33 eV on the spectrum's mesh, so a gap at Γ can overstate a cell's band gap.", "check_against_measurements": {"summary": "Against measurements on chalcogenide films and glasses, this method's mean error, and its root-mean-square error in a change, were: density 3% low and 4% (32 cases, and 1 with no value); Young's modulus 14% low and 20% (32 cases); index 7% high and 11% (18 cases); dielectric constant κ 4% high and 24% (8 cases, and 2 with no value); Tauc gap 22% low and 29% (27 cases). Over amorphous materials of all sorts, they were 1% high and 2% for 50 bond lengths, and 1% high and 13% for 53 coordination numbers. Between like materials the Tauc gap did no better than predicting no change. There were too few cases to judge dielectric constant κ. No formation energy or thermal conductivity was compared. The check didn't have the cap on the spectrum, or our DFT code's relaxation, spectra and levels, so the errors with those are untested.", "properties": {"density": {"bar": "met", "least_change_taken_as_resolved": "10%"}, "Young's modulus": {"bar": "missed, with an error in a change of 20%, against a bar of 13% and 44% for predicting no change", "least_change_taken_as_resolved": "22%"}, "refractive index": {"bar": "missed, with an error in a change of 11%, against a bar of 3.5% and 22% for predicting no change", "least_change_taken_as_resolved": "13%"}, "mean bond length": {"bar": "missed, with an error in a change of 2.7% among films, against a bar of 2% and 22% for predicting no change", "least_change_taken_as_resolved": "4%"}, "mean coordination number": {"bar": "missed, with an error in a change of 13% (15% among films), against a bar of 10% and 69% for predicting no change", "least_change_taken_as_resolved": "17%"}}, "failed": {"Tauc gap, between like materials": "an error in a change of 29%, against a bar of 9% and 24% for predicting no change"}}, "density_g_per_cm3": {"mean": 4.089, "standard_error": 0.043, "cells": 6}, "youngs_modulus_gpa": null, "refractive_index": {"mean": 3.555, "standard_error": 0.048, "cells": 6}, "tauc_gap_ev": {"mean": 0.902, "standard_error": 0.046, "cells": 6}, "mean_coordination": {"mean": 3.37, "standard_error": 0.012, "cells": 6}, "mean_bond_length_angstrom": {"mean": 2.431, "standard_error": 0.005, "cells": 6}, "formation_energy_ev_per_atom": {"mean": 0.024, "standard_error": 0.005, "cells": 6}, "reuss_lower_bound_on_youngs_modulus_gpa": null, "neighbours": {"Ge": {"Ge": {"number": 1.464, "median_distance_angstrom": 2.494}, "Se": {"number": 0.446, "median_distance_angstrom": 2.455}, "Si": {"number": 1.417, "median_distance_angstrom": 2.413}, "Te": {"number": 0.512, "median_distance_angstrom": 2.665}}, "Se": {"Ge": {"number": 0.658, "median_distance_angstrom": 2.455}, "Si": {"number": 1.456, "median_distance_angstrom": 2.308}}, "Si": {"Ge": {"number": 0.992, "median_distance_angstrom": 2.413}, "Se": {"number": 0.692, "median_distance_angstrom": 2.308}, "Si": {"number": 1.933, "median_distance_angstrom": 2.362}, "Te": {"number": 0.379, "median_distance_angstrom": 2.548}}, "Te": {"Ge": {"number": 1.103, "median_distance_angstrom": 2.665}, "Si": {"number": 1.167, "median_distance_angstrom": 2.548}}}, "spectrum": {"note": "Near and below the gap it includes the defect states that so fast a quench leaves. There one cell's transition can dominate, and so coarse a mesh can exaggerate it. Points that those lowest transitions dominate are left out.", "photon_energy_ev": [0.9, 1.4, 1.9, 2.4, 2.9, 3.4, 3.9], "epsilon_2": [2.04, 3.655, 5.599, 8.154, 10.449, 12.743, 14.383]}, "each_cells_hse06_gap_between_levels_at_gamma_ev": [0.855, 0.458, 0.513, 0.757, 0.98, 0.97], "hse06_shift_of_the_spectrum_ev": 0.34, "each_cells_refractive_index": [3.498, 3.605, 3.7, 3.636, 3.512, 3.369], "notes_on_the_results": {"why_null": "Values of youngs_modulus_gpa and reuss_lower_bound_on_youngs_modulus_gpa that aren't known to be sound are left out.", "remarks": ["Cell 2 gave no response to a field. As VASP had left it, its gap in r²SCAN is under 0.25 eV, which is too narrow for a finite field.", "Cell 3 gave no response to a field. As VASP had left it, its ε∞ was very uneven or far too large, as a level in the gap can make it, and is left out.", "Cell 4 gave no response to a field. As VASP had left it, its gap in r²SCAN is under 0.25 eV on the spectrum's finer mesh, which is too narrow for a finite field, and its response is left out.", "HSE06's highest filled and lowest empty levels at Γ may be a defect's.", "HSE06's shift is how much further apart it puts the six levels on each side of the gap, on average, than r²SCAN does.", "Tauc's line is fitted to the cells' mean r²SCAN spectrum of independent electrons, raised by HSE06's shift, where α is 100,000 to 400,000 cm⁻¹.", "The cells that have a spectrum have a mean density of 4.089 g/cm³.", "The index depends on the place and the shape of its cut. With a linear ramp from 0.2 eV below the cut to 0.2 eV above it, in place of the cap, it would be 3.716."]}, "run_times": ["melt and quench on a learned NEP in LAMMPS, and an anneal on PET-MAD-S 1.6, 6 runs (100 atoms): 1,422 to 1,486 s each on 4 vCPUs (AMD EPYC).", "r²SCAN+rVV10 relaxation in our DFT code, 6 runs (100 atoms): 55 to 181 s each on 8 vCPUs (AMD EPYC, Intel Xeon).", "r²SCAN optical spectrum and HSE06 levels in our DFT code, 6 runs (100 atoms): 79 to 277 s each on 16 vCPUs (AMD EPYC, Intel Xeon)."]}